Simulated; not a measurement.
{"formula": "Cs2RbMgCl5", "space_group": "Immm", "property": "orbital make-up of the electronic states", "method": {"name": "r²SCAN+rVV10, with Löwdin's projections of the states", "program": "our DFT code", "known_error": "In our tests on 61 crystals, our DFT code and VASP agreed within 0.05 eV on a centre and 1 point on a share nine times in ten, but another choice of orbitals often changes a share by 10 to 60% of itself, and typically moves a centre by 0.1 eV, or by 0.3 for an early metal's d and 0.7 for a metal's p."}, "notes": ["Our DFT code projects the states on free atoms' orbitals, made orthogonal by Löwdin's method, and our own script averages over energy, so counts and shares are approximate.", "A shell's centre is the mean energy of the middle 80% of its filled states, over all its element's atoms, and its marks are the means around their 10% and 90% points. Its count includes its share of the bonds, so a formally empty shell has one too.", "Energies are from the valence-band top, and states are counted down to −17 eV. A shell may have gaps between its marks, so its centre is a mean and needn't be a level. Weight in a distant band can pull a mark far out, and the centre too.", "The shares of the highest filled and the lowest empty state are means over any states that are degenerate with them. Those within 0.3 eV can differ, since a flatter band nearby can outweigh that state.", "The empty d shell of Cs isn't projected on, so the other atoms' shares take in part of that weight.", "These states are calculated without spin–orbit coupling, which would split Cs 5p and Rb 4p.", "The remaining notes are on the crystal's structure and ground state.", "The gap of a halide in r²SCAN+rVV10 is typically 25 to 35% too narrow, by our tests."], "caution": "Some of these results are doubtful; see the notes after them.", "values": {"filled_shells": {"Cs 5p": {"electrons_per_atom": 6.0, "centre_eV": -6.3, "lower_mark_eV": -6.5, "upper_mark_eV": -5.9}, "Rb 4p": {"electrons_per_atom": 6.0, "centre_eV": -8.75, "lower_mark_eV": -8.8, "upper_mark_eV": -8.7}, "Cl 3p": {"electrons_per_atom": 5.8, "centre_eV": -1.0, "lower_mark_eV": -2.3, "upper_mark_eV": -0.3}}, "shares_within_0.3_eV_of_the_valence_band_top_percent": {"Cl 3p": 98, "the rest": 2}, "shares_within_0.3_eV_of_the_conduction_band_bottom_percent": {"Cl 3p": 2, "the rest": 98}, "shares_of_the_highest_filled_state_percent": {"Cl 3p": 98, "the rest": 2}, "shares_of_the_lowest_empty_state_percent": {"Cl 3p": 1, "the rest": 99}}, "structure": {"cell": {"a": 4.927, "b": 7.357, "c": 16.014}, "sites": [["Cs", "4i", 0, 0, 0.2891], ["Rb", "2b", 0, 0.5, 0.5], ["Mg", "2d", 0.5, 0, 0.5], ["Cl", "2c", 0.5, 0.5, 0], ["Cl", "8l", 0, 0.255, 0.1109]], "relaxed_in": "r²SCAN+rVV10", "starting_structure": "a calculated one from the Alexandria database"}, "ground_state": {"method": "r²SCAN+rVV10", "program": "our DFT code", "energy_above_hull_meV_per_atom": 40, "magnetic_order": "none"}, "notes_on_the_results": {"notes": ["The highest energy at which Cs 5p holds most of the states is −6.09 eV, and the next band begins 2.60 eV above that. The highest energy at which Rb 4p holds most of the states is −8.64 eV, and the next band begins 2.05 eV above that.", "The rest of the states lies in shells that aren't named, such as most elements' outer s, or in no orbital, as between the atoms. At the conduction-band bottom it is so large that the named shells are a poor description. Most metals' empty p shells aren't projected on, so their neighbours' counts and shares take in part of that weight."]}, "run_times": {"this_property": ["Our DFT code, r²SCAN+rVV10 single point with density of states (9 atoms, 6×6×6 k-mesh, 12×12×12 k-mesh for the density of states): 47 s on 16 vCPUs (Intel Xeon)."]}}